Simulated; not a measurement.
{"material": "amorphous SiO₂/largely crystalline HfO₂ with an oxide layer of Sr, at 3.6×10¹⁴ cations/cm²", "family": "thinner and thicker dipole layers between amorphous silica and largely crystalline hafnia", "design": {"dopant": "Sr", "codopant": null, "share": 50, "cations": 4}, "added_cations_1e14_per_cm2": {"Sr": 3.63}, "method": "Learned potentials made this structure. NEP89 quenched the two films, and PET-MAD relaxed them, and then, with every mass set to 25 u, melted the middle of the stack at 5000 K, held it at 3200 K for 4.5 ps, cooled it to 1400 K in 9 ps and then to 100 K, and relaxed it. r²SCAN at 500 eV (PAW, Γ point, dipole correction) then relaxed it for up to 12 steps, towards 0.12 eV/Å. Atoms tagged 0 stayed where the potentials put them, and those tagged 2 moved as one body. The undoped stacks' and crystalline oxides' values were calculated beforehand in the DFT code, with the same PAW files. A threshold shift is the vacuum step of a blank, which is the same stack with a layer of HfO₂, less this stack's. The blank's layer has as many cations as this one. What HSE06 adds to the blank is taken from a blank with eight. No cell was tested for whether bonds still join the silica to the hafnia.", "check_against_measurements": "At this dose the method failed its check. With La, Al and Y, mean shifts from the blank were 0.165 V off, where predicting no shift gives 0.166, though the three came out in the measured order. From the stack with no layer, which wasn't the check's zero, they were 0.05 V off. The measured values were interpolated or scaled from other doses, and the other elements and quantities are unchecked at this one. Measured with Sr alone, in other stacks: the most negative of five caps of unknown dose (Kirsch et al., Applied Physics Letters, 2008), whose shifts were 0.25 to 0.6 V in size (Sivasubramani et al., VLSI Symposium 2007).", "limits": "There is no silicon channel, gate metal or fixed charge, and the layer was put at the interface by hand. The potentials have no explicit long-range electrostatics. PET-MAD's energies favour large dipoles more than r²SCAN's do, so it probably exaggerates differences between layers. The slab's free faces can set its gap. The melt's height is fixed by an assumed volume for each oxide, which the added thickness mostly repeats.", "note": "This is one small glass. Its step scatters from glass to glass by 0.6 to 1.2 V, depending on the layer, so only the mean of many is a prediction. A state's shares are as the DFT code divides it among the atoms, and another division would give other shares.", "zero_of_the_shifts": "The blank only adds HfO₂ to HfO₂, which should shift nothing, yet its vacuum step lies 0.21 ± 0.05 V from that of the stack with no layer, for an unknown cause. So the zero of these shifts is unsure by about that much, and those from the blank were mostly more negative than the measured ones.", "threshold_shift_of_all_cells_V": {"mean": -0.639, "standard_error": 0.076, "cells": 128, "mean_from_the_stack_with_no_layer": -0.425}, "r2SCAN": {"vacuum_step_hafnia_less_silica_eV": 0.301, "slab_gap_eV": 4.216, "highest_filled_state_shares": {"Si": 0.0, "O": 0.95, "Hf": 0.05, "Sr": 0.0}, "lowest_empty_state_shares": {"Si": 0.05, "O": 0.52, "Hf": 0.36, "Sr": 0.06}, "threshold_shift_V": -0.799, "largest_force_left_eV_per_angstrom": 0.085, "dopants": {"Sr": {"effective_coordination_number": 5.69, "oxygen_bond_angstrom": 2.582, "share_of_its_oxygens_on_Si": 0.55, "share_of_its_oxygens_on_Hf": 0.68}}, "Si_O_Si_bridges": 43, "oxygens_on_one_Si": 11, "O_O_bonds": 0}, "structure_from_the_learned_potentials": {"cell_angstrom": [10.5, 10.5, 29.0], "elements": "Si O O Si Si Si Si O O Si Si O Si O O O O O O Si O O Si O O O O Si O Si O Si O O O O O O Si O O O Si O Si O Si Si O Si O Si Si O O Si O O O O O O O Si O Si O O O O O O O O O O Hf O O O O O O Hf Hf O Hf Hf Hf Hf O Hf O O Hf Hf Hf O O O O O O Hf Hf O O O O O O O Hf O O Hf O O O O O Hf O Hf O O O O O O O Hf O Hf O Hf Hf O O O Hf O Hf Hf O O O Sr Sr O Sr Sr", "tags": "11100111110010101000110110011010100010101011100001110010100110110111010111121121121111111211121121112122112111212211122121112212122112112111221111111111", "positions_angstrom": [[1.449, 9.652, 12.643], [3.72, 3.896, 11.227], [3.979, 7.404, 12.455], [3.596, 3.694, 6.826], [5.059, 10.08, 8.646], [4.558, 7.21, 15.733], [2.457, 6.793, 12.485], [10.412, 9.922, 12.325], [10.129, 2.093, 12.602], [5.309, 8.107, 13.156], [6.963, 6.134, 8.414], [6.933, 4.547, 8.704], [9.249, 9.897, 11.218], [4.485, 0.013, 5.436], [3.781, 1.49, 12.562], [4.47, 0.942, 7.95], [2.557, 10.093, 11.611], [0.477, 1.61, 8.093], [4.698, 9.013, 7.498], [1.615, 8.083, 7.285], [2.051, 3.127, 13.414], [10.331, 5.875, 9.533], [4.222, 6.594, 6.779], [8.153, 3.451, 10.984], [8.474, 3.82, 13.54], [10.227, 4.294, 7.436], [6.672, 10.283, 8.813], [6.486, 0.303, 12.569], [7.96, 0.007, 11.987], [5.058, 1.201, 6.433], [2.152, 5.835, 13.74], [3.952, 9.093, 6.035], [9.864, 0.089, 9.902], [4.401, 7.62, 5.498], [2.312, 8.982, 6.076], [0.42, 6.954, 7.213], [4.379, 3.778, 13.778], [8.428, 6.353, 7.711], [4.181, 3.07, 9.836], [5.656, 6.439, 7.522], [5.687, 7.221, 14.481], [4.059, 3.789, 8.374], [3.885, 0.453, 11.083], [3.409, 1.685, 10.081], [7.261, 3.264, 9.618], [4.502, 2.638, 5.982], [7.608, 0.792, 7.914], [0.862, 3.185, 7.91], [8.03, 2.126, 8.785], [7.7, 7.314, 11.228], [6.55, 8.265, 19.562], [0.869, 4.989, 10.415], [9.959, 5.845, 7.952], [2.048, 3.235, 6.81], [8.245, 6.19, 12.207], [10.395, 0.1, 8.347], [6.957, 6.837, 9.856], [1.39, 3.783, 9.337], [3.802, 5.15, 6.178], [3.503, 8.308, 15.121], [5.551, 0.538, 11.316], [8.996, 0.065, 7.485], [10.493, 4.45, 11.697], [3.467, 3.065, 12.635], [0.916, 9.347, 8.086], [9.309, 3.394, 12.171], [5.78, 2.934, 10.19], [6.42, 7.937, 12.015], [6.688, 1.162, 6.598], [1.966, 6.018, 11.105], [2.917, 7.122, 7.694], [4.189, 9.736, 9.926], [3.656, 7.55, 19.996], [1.313, 3.395, 18.774], [9.121, 7.475, 19.723], [6.706, 0.24, 23.564], [7.767, 2.409, 15.118], [1.691, 10.481, 14.071], [8.636, 6.016, 21.924], [9.248, 2.03, 18.576], [7.573, 0.913, 16.618], [9.9, 3.976, 21.183], [1.724, 7.876, 16.915], [0.645, 1.908, 14.369], [1.985, 9.553, 15.947], [3.369, 2.907, 16.426], [2.574, 1.531, 18.064], [7.82, 3.557, 18.087], [0.038, 2.346, 20.113], [5.234, 5.817, 22.434], [1.958, 5.353, 16.8], [5.533, 2.22, 20.626], [4.97, 7.71, 17.234], [3.547, 9.408, 22.392], [10.167, 7.932, 17.765], [10.215, 5.905, 20.582], [7.573, 7.595, 21.218], [9.276, 9.695, 18.562], [10.349, 9.329, 16.242], [0.561, 6.1, 18.668], [6.618, 4.818, 23.408], [0.679, 3.713, 15.364], [0.338, 7.517, 21.688], [5.466, 9.859, 22.374], [5.46, 6.724, 19.029], [9.146, 4.712, 18.876], [7.38, 2.683, 21.474], [6.249, 5.976, 20.723], [6.165, 3.163, 16.105], [3.805, 0.473, 19.475], [1.958, 2.48, 21.309], [4.314, 5.581, 15.919], [2.71, 0.551, 21.136], [6.032, 7.887, 22.544], [5.561, 9.709, 13.497], [2.665, 4.465, 15.14], [6.402, 5.153, 18.049], [6.352, 0.272, 20.756], [4.592, 4.103, 21.41], [1.443, 8.031, 12.826], [3.48, 6.548, 22.936], [2.829, 4.039, 20.389], [9.765, 6.379, 16.436], [2.374, 6.845, 18.457], [8.515, 9.274, 21.835], [9.859, 0.808, 21.279], [3.889, 2.876, 19.059], [8.871, 2.404, 23.513], [3.816, 5.346, 18.754], [1.807, 5.642, 20.901], [4.427, 1.294, 21.96], [0.071, 4.682, 17.221], [8.813, 3.676, 16.39], [8.148, 0.932, 22.394], [3.451, 0.096, 16.832], [10.194, 9.294, 20.556], [8.273, 4.059, 22.609], [1.086, 1.105, 16.506], [1.097, 8.399, 19.204], [6.219, 2.471, 18.707], [2.43, 7.675, 21.692], [1.425, 9.606, 21.44], [9.521, 0.562, 17.091], [4.834, 3.926, 17.494], [8.838, 8.384, 10.835], [1.235, 0.791, 19.369], [6.642, 1.529, 13.63], [4.588, 1.293, 14.96], [5.973, 10.221, 18.321], [9.426, 1.267, 15.041], [9.961, 6.041, 13.99], [6.305, 4.752, 12.607]]}, "structure_after_r2SCAN": {"cell_angstrom": [10.5, 10.5, 29.0], "elements": "Si O O Si Si Si Si O O Si Si O Si O O O O O O Si O O Si O O O O Si O Si O Si O O O O O O Si O O O Si O Si O Si Si O Si O Si Si O O Si O O O O O O O Si O Si O O O O O O O O O O Hf O O O O O O Hf Hf O Hf Hf Hf Hf O Hf O O Hf Hf Hf O O O O O O Hf Hf O O O O O O O Hf O O Hf O O O O O Hf O Hf O O O O O O O Hf O Hf O Hf Hf O O O Hf O Hf Hf O O O Sr Sr O Sr Sr", "tags": "11100111110010101000110110011010100010101011100001110010100110110111010111121121121111111211121121112122112111212211122121112212122112112111221111111111", "positions_angstrom": [[1.395, 9.61, 12.555], [3.709, 3.858, 11.192], [3.982, 7.344, 12.367], [3.596, 3.694, 6.826], [5.059, 10.08, 8.646], [4.501, 7.134, 15.606], [2.455, 6.755, 12.421], [10.336, 9.857, 12.324], [10.091, 2.051, 12.488], [5.275, 8.094, 13.093], [6.963, 6.134, 8.414], [6.933, 4.547, 8.704], [9.207, 9.874, 11.183], [4.485, 0.013, 5.436], [3.73, 1.418, 12.481], [4.47, 0.942, 7.95], [2.427, 10.097, 11.471], [0.477, 1.61, 8.093], [4.698, 9.013, 7.498], [1.615, 8.083, 7.285], [2.002, 3.048, 13.319], [10.32, 5.872, 9.529], [4.222, 6.594, 6.779], [8.12, 3.467, 10.96], [8.459, 3.777, 13.494], [10.227, 4.294, 7.436], [6.672, 10.283, 8.813], [6.419, 0.279, 12.465], [7.903, -0.0, 11.901], [5.058, 1.201, 6.433], [2.126, 5.783, 13.652], [3.952, 9.093, 6.035], [9.868, 0.08, 9.895], [4.401, 7.62, 5.498], [2.312, 8.982, 6.076], [0.42, 6.954, 7.213], [4.327, 3.687, 13.729], [8.428, 6.353, 7.711], [4.169, 3.038, 9.812], [5.656, 6.439, 7.522], [5.676, 7.175, 14.395], [4.059, 3.789, 8.374], [3.804, 0.421, 11.005], [3.352, 1.671, 10.012], [7.237, 3.257, 9.607], [4.502, 2.638, 5.982], [7.608, 0.792, 7.914], [0.862, 3.185, 7.91], [8.03, 2.126, 8.785], [7.669, 7.311, 11.199], [6.431, 8.124, 19.424], [0.856, 4.977, 10.399], [9.959, 5.845, 7.952], [2.048, 3.235, 6.81], [8.197, 6.185, 12.183], [10.395, 0.1, 8.347], [6.914, 6.847, 9.838], [1.39, 3.783, 9.337], [3.802, 5.15, 6.178], [3.464, 8.234, 14.967], [5.482, 0.486, 11.217], [8.996, 0.065, 7.485], [10.467, 4.447, 11.672], [3.43, 2.994, 12.57], [0.916, 9.347, 8.086], [9.283, 3.374, 12.123], [5.764, 2.871, 10.14], [6.414, 7.981, 11.973], [6.688, 1.162, 6.598], [1.978, 5.99, 11.039], [2.917, 7.122, 7.694], [4.119, 9.699, 9.866], [3.542, 7.387, 19.855], [1.199, 3.265, 18.635], [9.01, 7.337, 19.572], [6.588, 0.092, 23.415], [7.707, 2.292, 15.01], [1.681, 10.42, 13.973], [8.518, 5.869, 21.775], [9.141, 1.89, 18.437], [7.49, 0.757, 16.448], [9.782, 3.828, 21.034], [1.655, 7.735, 16.746], [0.586, 1.82, 14.273], [1.917, 9.433, 15.823], [3.29, 2.803, 16.307], [2.473, 1.398, 17.932], [7.72, 3.443, 17.954], [-0.077, 2.199, 19.986], [5.116, 5.669, 22.284], [1.875, 5.226, 16.7], [5.412, 2.071, 20.49], [4.901, 7.63, 17.105], [3.429, 9.26, 22.243], [10.069, 7.796, 17.624], [10.1, 5.758, 20.443], [7.455, 7.447, 21.069], [9.173, 9.558, 18.408], [10.284, 9.208, 16.097], [0.449, 5.983, 18.529], [6.5, 4.67, 23.259], [0.606, 3.619, 15.245], [0.22, 7.37, 21.539], [5.348, 9.711, 22.224], [5.34, 6.592, 18.891], [9.044, 4.578, 18.753], [7.262, 2.535, 21.325], [6.125, 5.831, 20.569], [6.102, 3.041, 15.995], [3.707, 0.326, 19.336], [1.84, 2.332, 21.16], [4.227, 5.521, 15.769], [2.592, 0.404, 20.987], [5.914, 7.74, 22.395], [5.504, 9.7, 13.432], [2.602, 4.374, 15.041], [6.301, 5.03, 17.909], [6.234, 0.124, 20.608], [4.474, 3.956, 21.262], [1.44, 7.996, 12.739], [3.362, 6.4, 22.787], [2.713, 3.899, 20.255], [9.672, 6.237, 16.31], [2.267, 6.696, 18.295], [8.397, 9.126, 21.686], [9.741, 0.66, 21.13], [3.784, 2.718, 18.948], [8.753, 2.256, 23.364], [3.716, 5.189, 18.618], [1.689, 5.495, 20.752], [4.309, 1.146, 21.811], [-0.012, 4.536, 17.11], [8.752, 3.53, 16.284], [8.03, 0.785, 22.245], [3.369, -0.017, 16.708], [10.079, 9.141, 20.419], [8.155, 3.912, 22.46], [0.997, 0.991, 16.383], [0.995, 8.268, 19.039], [6.114, 2.356, 18.569], [2.312, 7.528, 21.542], [1.307, 9.459, 21.291], [9.437, 0.426, 16.953], [4.756, 3.765, 17.411], [8.812, 8.364, 10.777], [1.131, 0.657, 19.222], [6.56, 1.531, 13.49], [4.526, 1.193, 14.869], [5.87, 10.067, 18.174], [9.364, 1.156, 14.896], [9.949, 6.01, 13.906], [6.275, 4.755, 12.716]]}, "run_times": ["melt and quench of 2 cells with the learned potential PET-MAD, 64 runs (152 atoms): 2,214 to 6,472 s each on 4 vCPUs (AMD EPYC, Intel Xeon).", "r²SCAN relaxation, 128 runs (152 atoms): 79 to 532 s each on 16 vCPUs (AMD EPYC, Intel Xeon).", "HSE06 single point, 4 runs (152 atoms): 392 to 471 s each on 16 vCPUs (AMD EPYC)."]}